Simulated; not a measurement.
{"formula": "Ag3F5", "space_group": "C2/m", "property": "lattice thermal conductivity", "of": {"temperature_K": 300}, "method": {"name": "harmonic phonons by finite displacements in r²SCAN", "program": "Our DFT code for the forces and phonopy 4.13 for the interpolation, with our own scripts for the force constants and sums", "known_error": "In our tests of r²SCAN, 11 of 136 crystals with a measured structure had an imaginary mode, and in 7 crystals whose lowest mode was at 20i to 73i cm⁻¹, VASP's lay within 9 cm⁻¹ of it."}, "notes": ["The electrons are smeared by 0.15 eV, which weakens any anomaly that comes from the Fermi surface.", "The k-points can move a metal's low modes far: in our tests a denser mesh raised one by half in one metal, and made a large imaginary one real in another.", "The spectrum is that of this magnetic state, and weak moments that the real metal lacks could hide an instability.", "Wavevectors q are in the reciprocal axes of the conventional cell. After ≡ comes the shortest equivalent one.", "The remaining notes are on the crystal's structure and ground state.", "Without a U, r²SCAN can turn an insulating oxide or halide with moments into a metal.", "r²SCAN can give a metal moments that are too large, or that the real one lacks, and can choose the wrong order."], "caution": "The crystal's structure or ground state is in some doubt; see the notes after the results.", "structure": {"cell": {"a": 6.944, "b": 10.991, "c": 6.699, "beta": 111.17}, "sites": [["Ag", "2a", 0, 0, 0], ["Ag", "2d", 0, 0.5, 0.5], ["Ag", "4g", 0, 0.3266, 0], ["Ag", "4h", 0, 0.1618, 0.5], ["F", "4i", 0.1456, 0, 0.4042], ["F", "8j", 0.0766, 0.322, 0.3353], ["F", "8j", 0.1812, 0.134, 0.939]], "relaxed_in": "r²SCAN", "starting_structure": "a calculated one from the Alexandria database"}, "values": {"conductivity_W_per_m_K": null}, "ground_state": {"method": "r²SCAN", "program": "our DFT code", "energy_above_hull_meV_per_atom": 17, "magnetic_order": "ferrimagnetic", "kind_of_order_is_decided_in_this_method": false}, "notes_on_the_results": {"notes": ["No conductivity was calculated, since the Boltzmann equation needs every phonon to be real.", "There are imaginary modes at 3 of the 6 wavevectors that were calculated. The lowest calculated mode is 56i cm⁻¹ at q = (1, 0, 1/2) ≡ (0, 1, 1/2). It has 92% of its kinetic energy on F. F moves furthest. So in r²SCAN the crystal would distort at 0 K, but that functional can invent such a mode in a magnetic metal. In our test it gave a stable ferromagnet (hcp Co) a mode of about 250i cm⁻¹ in two codes, where PBEsol has a real one at 266 cm⁻¹.", "The remaining notes are on the crystal's structure and ground state.", "The magnetic order is undecided, since the lowest states are too close to rank with confidence."]}, "run_times": {"this_property": ["Our DFT code, r²SCAN single point, 199 runs (spin-polarised): from 15 s (16 atoms, 192 k-points) to 12 min (32 atoms, 252 k-points) on 16 vCPUs, summing to 10 h.", "phonopy, phonon spectrum and thermal properties from given force constants (16 atoms): 3 s on 4 vCPUs (AMD EPYC).", "phonopy, phonon density of states from given force constants (16 atoms): 2 s on 4 vCPUs (AMD EPYC).", "Together these used 165 vCPU-hours."]}}